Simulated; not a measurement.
{"formula": "Au7InAl2", "space_group": "I4/mmm", "property": "Bader charges", "method": {"name": "r²SCAN, with Bader's analysis of the density", "program": "our DFT code", "known_error": "In our tests on over 100 crystals, our DFT code's and VASP's mean charges of an element differed by 0.01 e in the median, and by about 0.3 e at most, in perchlorates, where our DFT code's match a calculation with all the electrons."}, "notes": ["Sites are numbered by element in the order of the structure's list, and are given only where an element's atoms differ by 0.05 e or more.", "A Bader charge is not an oxidation state: in a salt it's usually smaller, and in an alloy it also counts how the atoms share the space.", "Our own script averages the atoms' charges, and gives any maximum of the density on a bond between two like atoms of a non-metal or metalloid to those atoms.", "Electrons between the atoms, as in an electride, count as an atom's unless the density has a maximum there.", "The values leave out spin–orbit coupling."], "structure": {"cell": {"a": 4.341, "c": 19.502}, "sites": [["Au", "2a", 0, 0, 0], ["Au", "4d", 0, 0.5, 0.25], ["Au", "8g", 0, 0.5, 0.1018], ["In", "2b", 0, 0, 0.5], ["Al", "4e", 0, 0, 0.1744]], "relaxed_in": "r²SCAN", "starting_structure": "a calculated one from the Alexandria database"}, "values": {"mean_charges_e": {"Au": -0.72, "In": 0.9, "Al": 2.08}, "charges_of_unlike_sites_e": {"Au1": -0.3, "Au2": -0.97, "Au3": -0.71}, "mean_basin_volumes_Å3": {"Au": 22.4, "In": 15.8, "Al": 5.6}}, "ground_state": {"method": "r²SCAN", "program": "our DFT code", "energy_above_hull_meV_per_atom": 11, "magnetic_order": "none"}, "run_times": {"this_property": ["Our DFT code, r²SCAN single point with Bader charges (10 atoms, 512 k-points): 26 s on 4 vCPUs (AMD EPYC)."]}}